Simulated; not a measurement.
{"formula": "BN", "space_group": "P6_3/mmc", "property": "a calculation that gave no result", "of": {"calculation": "band gap's change with temperature"}, "method": {"name": "the non-adiabatic theory of Allen, Heine and Cardona, with r²SCAN's electrons and harmonic phonons from displaced atoms in a supercell", "program": "VASP 6.6.1, and our DFT code for the ground state and the response to a field"}, "notes": ["The remaining notes are on the crystal's structure and ground state.", "The gap in r²SCAN+rVV10 is typically 20 to 30% too narrow, by our tests."], "structure": {"cell": {"a": 2.499, "c": 7.006}, "sites": [["B", "2c", "1/3", "2/3", 0.25], ["N", "2b", 0, 0, 0.25]], "relaxed_in": "r²SCAN+rVV10", "starting_structure": "a calculated one from the Materials Project"}, "ground_state": {"method": "r²SCAN+rVV10", "program": "our DFT code", "energy_above_hull_meV_per_atom": 14, "magnetic_order": "none"}, "notes_on_the_results": {"notes": ["In r²SCAN it has an imaginary phonon, of 4i meV, away from Γ, so there are no harmonic vibrations to average over. So soft a mode depends on the functional and the meshes, and needn't mean that the crystal distorts. That phonon's wave vector is (0, 0, 0.5), in the reciprocal axes of the cell that is given.", "The vibrations are calculated without rVV10, in the cell that was relaxed with it, so this may come from the calculation and not from the crystal.", "The remaining notes are on the crystal's structure and ground state.", "The crystal lies 14 meV per atom above another structure of this formula, a measured one (COD 9008997) in space group P6_3/mmc too but with its atoms arranged differently."]}, "run_times": {"this_calculation": ["Our DFT code, r²SCAN single point (4 atoms, 324 k-points): 3 s on 4 vCPUs (AMD EPYC).", "Our DFT code, r²SCAN DFPT permittivity and Born charges with their ground state (4 atoms, 324 k-points, 324-point k-mesh for the density and further k-points of its own for the field's response): 5 s on 4 vCPUs (AMD EPYC).", "The learned potential PET-OMAD, relaxation (4 atoms): 16 s on 4 vCPUs (Intel Xeon).", "The learned potential PET-MAD, relaxation, and quasi-harmonic phonons in supercells (4-atom unit cell): 45 s on 4 vCPUs (Intel Xeon)."]}}